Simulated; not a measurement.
{"formula": "Nb4Zn", "space_group": "C2/m", "property": "electric field gradients and quadrupole couplings", "method": {"name": "r²SCAN", "program": "dft", "known_error": "In our tests on 74 crystals, 83 quadrupole couplings of various elements lay typically 10% from the measured ones, and within 25% four times in five, though small ones can be far off."}, "notes": ["The gradients are for atoms at rest. Vzz is the tensor's principal value of largest size. A coupling is the size of eQVzz/h, for the isotope's tabulated quadrupole moment Q (Stone, IAEA, INDC(NDS)-0833, 2021). A site's number counts its element's sites in the structure's order."], "caution": "Some of these results are doubtful; see the notes after them.", "structure": {"cell": {"a": 13.612, "b": 4.718, "c": 2.726, "beta": 97.06}, "sites": [["Nb", "4i", 0.2021, 0, 0.8157], ["Nb", "4i", 0.4015, 0, 0.5961], ["Zn", "2a", 0, 0, 0]], "relaxed_in": "r²SCAN", "starting_structure": "a calculated one from the Alexandria database"}, "values": {"sites": {"Nb1": {"Vzz_1e21_V_per_m2": 5.54, "asymmetry": 0.83, "Vzz_axis": "at 39° to its shortest bond (to Nb)", "isotope": "93Nb", "quadrupole_coupling_size_MHz": 42.9, "highest_NQR_line_MHz": 6.72}, "Nb2": {"Vzz_1e21_V_per_m2": -5.74, "asymmetry": 0.44, "Vzz_axis": "at 62° to its shortest bond (to Nb)", "isotope": "93Nb", "quadrupole_coupling_size_MHz": 44.4, "highest_NQR_line_MHz": 7.28}, "Zn": {"Vzz_1e21_V_per_m2": 3.41, "asymmetry": 0.59, "isotope": "67Zn", "quadrupole_coupling_size_MHz": 10.1, "highest_NQR_line_MHz": 2.85}}}, "ground_state": {"method": "r²SCAN", "program": "dft", "energy_above_hull_meV_per_atom": 100, "magnetic_order": "none"}, "notes_on_the_results": {"notes": ["By Löwdin's projections, Nb1's d orbitals hold 4.42 electrons, and dxy + dx²−y² − (dxz + dyz)/2 − dz² is −0.06, with z along the axis of Vzz; Nb2's d orbitals hold 4.49 electrons, and dxy + dx²−y² − (dxz + dyz)/2 − dz² is 0.00, with z along the axis of Vzz. These counts move charge from anions to cations, so they compare only between sites with like neighbours, and to about 0.03 electron. A positive imbalance makes Vzz more positive, but uneven p orbitals, which aren't counted, often outweigh it.", "At Zn, a coarser mesh of k-points may change the gradient by up to a quarter, or by 0.04 × 10²¹ V/m² where it is small.", "Where the asymmetry is near 1, Vzz's sign and axis say little."]}, "run_times": {"this_property": ["r²SCAN single point with electric field gradients, 2 runs (5 atoms): 9 s (2,400 k-points) and 31 s (4,752 k-points) on 16 vCPUs.", "r²SCAN single point (5 atoms, 1,080 k-points): 40 s on 4 vCPUs (Intel Xeon).", "Together these used 13 vCPU-minutes."]}}